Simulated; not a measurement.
{"step": "RuF4* → RuF3* + F*", "covered_by": "F*, 12 in the cell, or 11.2 a nm²", "face": "RuAl(100)", "about": "Part of a network of reactions for the thermal atomic layer deposition of RuAl on itself. The slab was cut from the crystal at rev-vdW-DF2's lattice (a = 2.993 Å), and is 8.8 Å thick, with its lowest 57% of atoms held and Al outermost. In rev-vdW-DF2 it had the lowest surface energy of 8 endings of 5 low-index faces that aren't polar, each in its smallest cell, at chemical potentials midway between those of the film's equilibria with its two neighbouring solids. In rev-vdW-DF2's tests of this slab with Cl, CO and an adatom, a finer k-mesh than the energies' moved an energy of adsorption by up to 0.02 eV (0.9%), a wider cell (where the site was the same) by 0.02 eV (0.9%), and more held layers by 0.02 eV (1.2%), where the percentages are of those energies' mean size.", "method": "Plane-wave PAW DFT in our DFT code. rev-vdW-DF2 made the structures and vibrations, from starts that learned potentials proposed, and r²SCAN+rVV10, optB88-vdW and RPBE are single points on those structures. optB88-vdW is close kin to rev-vdW-DF2, so their agreement shows little. RPBE has no dispersion, so it binds large fragments too weakly, to the slab and to each other. A star marks what is adsorbed. Energies are electronic, with no zero-point energy unless they say so. PET-MAD ran with D3 dispersion. The slab is Al48Ru36, with its lowest 48 atoms held, in a cell of 1.07 nm² by 25 Å, with a dipole correction. Its k-mesh is 2×2 shifted for structures and 3×3 for energies, which are extrapolated from a Gaussian smearing of 0.2 eV. Each energy had a search for lower electronic states. rev-vdW-DF2's also tested for a magnet, and the other methods have spin only where it found one. In a bond or a structure the slab's atoms are marked (s) and the layer's (l), and z is from the slab's highest atom under the layer alone. Atoms count as bonded within 1.22 times the sum of their covalent radii plus 0.1 Å, and hollows of different stacking aren't told apart. Wavenumbers are with the slab held still, so by the reduced mass the stretch of a bond to one of its atoms is too low, by up to about half where that atom is much the lighter. The layer is held still too, so the stretch of a heavy atom's bond to one of its light atoms can be several times too low. The layer's copies are spectators, and whatever the equation names is added to them. Every structure has that same count, which stay whole on the slab but are arranged anew, and its energy is taken against the layer alone, as its own search arranged it, which needn't be the lowest way. What is added can squeeze the spectators into the rest of a small cell, which can cost more than on a wide face at this coverage. Only a metal atom that is added, bare or in a complex, may bond to spectators, and not if one of its ligands is their like. Any other bond to one counts as another species, and so as another step. Whether such a layer would form, or last at a process's temperature, isn't tested here. Each reactant and product is at its lowest found, in a cell of its own with the whole layer.", "the_layer_alone_in_rev-vdW-DF2": {"copies_by_their_bonds": {"F to 2 Al": 9, "F to 1 Al": 3}, "it_rebuilds_the_face": "It moves atoms of the slab by up to about 0.9 Å."}, "search": "The learned potential PET-MAD began 18 scans and 40 guesses with the bonds half made, tried tops in 112 further arrangements of the spectators, and refined the lowest. DFT tried 2 of its lowest paths, and a lower one may exist. Moves between sites, of the spectators too, are taken to be faster than the step.", "known_errors": ["Against 15 barriers of small molecules on Ru, Rh, Ir and NiAl, derived from measurements (three are those of functionals that match molecular beams, one of them RPBE), the mean absolute error was 0.41 eV (46% of the mean size) in rev-vdW-DF2, 0.50 (55%) in r²SCAN+rVV10, 0.35 (39%) in optB88-vdW and 0.16 (18%) in RPBE. On average rev-vdW-DF2 put the 7 from the gas 0.56 eV (77%) too low, the 5 splittings on the surface 0.29 eV (31%) too low and the 3 recombinations 0.28 eV (22%) too high. In rev-vdW-DF2, 29 differences between them of over 0.2 eV (0.87 on average) were 58% off, and 86% had the right sign. So rev-vdW-DF2 missed our pass mark (0.2 eV and 25%, with differences under 50% off and 85% right in sign). RPBE met it. Trends between faces are barely tested. No measured case had a halogen, a precursor or a large ligand, or was on Mo or a silicide.", "In all 26 whole reactions that were checked against tabulated enthalpies (of metal halides, carbonyls and RuO₄), all four methods put the way from the gaseous precursor to the film too far uphill, by a mean 1.6 to 1.9 eV a molecule (47% to 57% of the mean size). Their spread doesn't show this error, and how it's shared among the steps is unknown.", "That check is of clean faces. Among spectators only two values were checked, water's binding among O on Ru and CO's barrier to burning among O on Rh (with 0.44 of a layer, against the measured 0.5), and the mean absolute error was 0.18 eV (20% of the mean size) in rev-vdW-DF2, 0.33 (37%) in r²SCAN+rVV10, 0.18 (21%) in optB88-vdW and 0.27 (30%) in RPBE. These are too few for a pass.", "A lower arrangement may exist. A fragment that is no step's reactant has seldom had such a start.", "Of 161 random states and tops on covered faces, a search twice as long from another seed found one lower by over 0.1 eV for 29 (18%), by 1.12 eV at most, and only a higher one for 25. It found one for 1 of the 2 that had none.", "In 14 random cases with no spin in the narrower cells, VASP's r²SCAN+rVV10 gave the saddles' heights over their two ends within 0.008 eV of this program's on average (1.0% of their mean size), and 0.04 eV at worst."], "outcome": "The top is a saddle that was converged on DFT's forces, with a negative curvature along its mode. DFT relaxations from its two sides gave the structures before and after it. Those could stop at 0.05 eV/Å, so either may be a shelf and no true minimum.", "top_above_the_reactants_eV": {"covered": {"rev-vdW-DF2": 0.83, "r²SCAN+rVV10": 0.77, "optB88-vdW": 0.8, "RPBE": 0.77, "range": "0.06 eV, 8% of their mean size (0.06 eV without RPBE)"}, "clean": {"rev-vdW-DF2": 0.64, "r²SCAN+rVV10": 0.75, "optB88-vdW": 0.61, "RPBE": 0.47}}, "top_above_the_products_eV": {"covered": {"rev-vdW-DF2": 0.45, "r²SCAN+rVV10": -0.13, "optB88-vdW": 0.36, "RPBE": 0.67, "range": "0.80 eV, 199% of their mean size (0.58 eV without RPBE)"}, "clean": {"rev-vdW-DF2": 0.51, "r²SCAN+rVV10": 0.17, "optB88-vdW": 0.45, "RPBE": 0.62}}, "reaction_energy_eV": {"covered": {"rev-vdW-DF2": 0.38, "r²SCAN+rVV10": 0.9, "optB88-vdW": 0.44, "RPBE": 0.1, "range": "0.80 eV, 176% of their mean size (0.52 eV without RPBE)", "signs": "agree"}, "clean": {"rev-vdW-DF2": 0.14, "r²SCAN+rVV10": 0.58, "optB88-vdW": 0.16, "RPBE": -0.15}}, "rise_of_the_top_from_the_clean_face_eV": {"rev-vdW-DF2": 3.63, "r²SCAN+rVV10": 2.96, "optB88-vdW": 3.53, "RPBE": 4.85, "range": "1.89 eV, 51% of their mean size (0.67 eV without RPBE)", "signs": "agree"}, "rates": {"about": "By transition-state theory, at kT/h over the highest in free energy of the top and the two sides, with no tunnelling, diffusion or count of equivalent paths. Where two fragments meet, a constant is per site, and is to be multiplied by both coverages. The adsorbate's atoms vibrate harmonically on a rigid slab, with imaginary modes and those under 50 cm⁻¹ raised to that, which understates the entropy of what is loosely bound. They leave out the layer's own vibrations and the entropy of its arrangements.", "°C": [200, 300, 400], "forward": {"rev-vdW-DF2_zero_point_change_to_the_top_eV": -0.04, "rev-vdW-DF2_prefactor_over_the_top_at_300_°C_per_s": "1.6e+13", "log10_rate_constant_per_s": {"rev-vdW-DF2": [4.7, 6.2, 7.3], "r²SCAN+rVV10": [4.7, 6.4, 7.6], "optB88-vdW": [5.1, 6.5, 7.6], "RPBE": [5.3, 6.8, 7.8], "range": [0.6, 0.6, 0.5], "range_without_RPBE": [0.4, 0.3, 0.3]}}, "backward": {"rev-vdW-DF2_zero_point_change_to_the_top_eV": -0.01, "rev-vdW-DF2_prefactor_over_the_top_at_300_°C_per_s": "1.9e+12", "log10_rate_constant_per_s": {"rev-vdW-DF2": [7.5, 8.4, 9.0], "r²SCAN+rVV10": [13.0, 13.1, 13.1], "optB88-vdW": [8.5, 9.2, 9.6], "RPBE": [5.2, 6.4, 7.3], "range": [7.8, 6.7, 5.8], "range_without_RPBE": [5.5, 4.7, 4.1]}}}, "in_rev-vdW-DF2": {"apart": {"RuF4*": "Ru to 4 Al and 1 Ru; F to 1 Al (×4)", "RuF3*": "Ru to 4 Al and 1 Ru; F to 1 Al (×2)", "F*": "F to 2 Al"}, "along_the_path": {"before": {"eV_against_the_top_on_the_structures_mesh": -0.82, "parting_Ru1–F5_Å": 2.06, "bonded": "Ru to 4 Al and 1 Ru; F to 1 Al (×4)"}, "top": {"eV_against_the_top_on_the_structures_mesh": 0.0, "parting_Ru1–F5_Å": 2.7, "bonded": "Ru to 4 Al and 1 Ru; F to 1 Al (×3); F to 2 Al"}, "after": {"eV_against_the_top_on_the_structures_mesh": -0.08, "parting_Ru1–F5_Å": 3.0, "bonded": "Ru to 4 Al and 1 Ru; F to 1 Al (×3); F to 2 Al"}}, "at_the_top": {"bonds_to_the_slab_Å": {"Ru1–Al(s)": [2.63, 2.65, 2.73, 2.81], "Ru1–Ru(s)": [2.86], "F2–Al(s)": [1.79], "F3–Al(s)": [1.75], "F4–Al(s)": [1.78], "F5–Al(s)": [1.76, 2.37]}, "own_bonds_Å": {"Ru1–F2": 2.05, "Ru1–F3": 2.29, "Ru1–F4": 2.06}, "bader_charge_e": -2.95, "bader_charges_e": {"Ru1": 0.3, "F2": -0.78, "F3": -0.82, "F4": -0.78, "F5": -0.87}, "work_function_eV": {"the_layer_alone": 6.3, "with_it": 5.79}, "moment_of_the_cell_μB": 1.44, "wavenumbers_cm-1": "86i 75 89 135 140 166 209 218 228 380 426 449 481 483 494", "to_the_nearest_spectators_Å": ["F2–F(l) 2.39", "F5–F(l) 2.47", "F5–F(l) 2.57"], "structure_Å": "Ru1 0.00 0.00 0.82; F2 -0.02 2.04 1.00; F3 2.22 0.58 0.95; F4 0.25 -2.04 0.92; F5 -2.38 -1.27 0.75; Ru(s) -0.17 0.17 -2.03; Al(s) -0.58 2.30 -0.69; Al(s) 2.03 0.59 -0.79; Al(s) -2.29 -0.22 -0.66; Al(s) 0.31 -2.01 -0.85; Al(s) -3.76 -2.63 -0.61; F(l) -1.92 3.25 0.21; F(l) -3.39 0.94 0.29; F(l) -2.89 -3.77 0.49"}}, "notes": ["Where a top lies below the reactants or the products, the barrier is only the rise to the higher of those."], "doubts": ["Some of these results are doubtful; see the notes after them."], "notes_on_the_results": {"doubts": ["RuF4*, with the layer, moves an atom of the slab by about 1.17 Å, so it doesn't simply lie on the face as that was cut.", "RuF3*, with the layer, moves an atom of the slab by about 0.95 Å, so it doesn't simply lie on the face as that was cut.", "In rev-vdW-DF2 1 of 2 starts of RuF3* on the clean face didn't stay as they were. The lowest of those became RuF2* + F*, 0.60 eV below the given state, which may be short-lived.", "F*, with the layer, moves an atom of the slab by about 0.97 Å, so it doesn't simply lie on the face as that was cut.", "The top, with the layer, moves an atom of the slab by about 1.19 Å, so it doesn't simply lie on the face as that was cut.", "The top has a moment in r²SCAN+rVV10 that differs from rev-vdW-DF2's by over 2 μB, so that energy may include the slab's own magnetism."]}, "run_times": ["a search for a fragment's layers with the learned potential PET-MAD (109 atoms): 2,915 s on 16 vCPUs (AMD EPYC).", "anneals by molecular dynamics, and relaxations with a learned potential, and not DFT (96 atoms): 116 s on one shared H100.", "relaxations with a learned potential, and not DFT (96 atoms): 2 s on one shared H100.", "rev-vdW-DF2 relaxation of a slab in our DFT code, 5 runs (96 atoms): 59 to 242 s each on 16 vCPUs (AMD EPYC, Intel Xeon).", "rev-vdW-DF2 single point on a slab in our DFT code, with a search for lower electronic states, 2 runs (96 atoms): 20 to 349 s each on 16 vCPUs (AMD EPYC).", "a search for a fragment's poses with the learned potential PET-MAD (89 atoms): 409 s on 16 vCPUs (AMD EPYC).", "a search for a step's saddles with the learned potential PET-MAD, 2 runs (89 to 101 atoms): 1,664 to 2,077 s each on 16 vCPUs (Intel Xeon).", "a search for a fragment's poses among spectators with the learned potential PET-MAD (101 atoms): 340 s on 16 vCPUs (Intel Xeon).", "rev-vdW-DF2 search for a saddle and its ends in our DFT code, with the learned potential PET-MAD choosing the steps (101 atoms): 1,616 s on 16 vCPUs (Intel Xeon).", "r²SCAN+rVV10 single point on a slab in our DFT code, with a search for lower electronic states (96 atoms): 154 s on 16 vCPUs (AMD EPYC).", "optB88-vdW single point on a slab in our DFT code, with a search for lower electronic states (96 atoms): 72 s on 16 vCPUs (AMD EPYC).", "RPBE single point on a slab in our DFT code, with a search for lower electronic states (96 atoms): 43 s on 16 vCPUs (AMD EPYC).", "rev-vdW-DF2 single point on a slab in our DFT code, with a search for lower electronic states (101 atoms): 358 s on 32 vCPUs (Intel Xeon).", "r²SCAN+rVV10 single point on a slab in our DFT code, with a search for lower electronic states (101 atoms): 453 s on 32 vCPUs (Intel Xeon).", "optB88-vdW single point on a slab in our DFT code, with a search for lower electronic states (101 atoms): 129 s on 32 vCPUs (AMD EPYC).", "RPBE single point on a slab in our DFT code, with a search for lower electronic states (101 atoms): 191 s on 32 vCPUs (Intel Xeon).", "rev-vdW-DF2 force constants of an adsorbate by finite differences in our DFT code (101 atoms): 711 s on 16 vCPUs (AMD EPYC)."]}